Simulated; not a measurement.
{"formula": "MnVS4", "space_group": "C2/m", "property": "Bader charges", "method": {"name": "r²SCAN+rVV10, with Bader's analysis of the density", "program": "our DFT code", "known_error": "In our tests on over 100 crystals, our DFT code's and VASP's mean charges of an element differed by 0.01 e in the median, and by about 0.3 e at most, in perchlorates, where our DFT code's match a calculation with all the electrons."}, "notes": ["A Bader charge is not an oxidation state: in a salt it's usually smaller, and in an alloy it also counts how the atoms share the space.", "Our own script averages the atoms' charges, and gives any maximum of the density on a bond between two like atoms of a non-metal or metalloid to those atoms.", "Electrons between the atoms, as in an electride, count as an atom's unless the density has a maximum there.", "The remaining notes are on the crystal's structure and ground state.", "Without a U, r²SCAN+rVV10 can turn an insulating sulfide or selenide with moments into a metal, as r²SCAN did GaV₄S₈ in our tests, though most such metals had no gap in HSE06 either.", "r²SCAN+rVV10 can give a metal moments that are too large, or that the real one lacks, and can choose the wrong order."], "values": {"mean_charges_e": {"Mn": 1.31, "V": 1.6, "S": -0.73}, "mean_basin_volumes_Å3": {"Mn": 8.9, "V": 8.8, "S": 22.4}}, "structure": {"cell": {"a": 12.577, "b": 3.299, "c": 5.85, "beta": 117.91}, "sites": [["Mn", "2a", 0, 0, 0], ["V", "2d", 0, 0.5, 0.5], ["S", "4i", 0.122, 0, 0.4517], ["S", "4i", 0.3788, 0, 0.0427]], "relaxed_in": "r²SCAN+rVV10", "starting_structure": "a calculated one from the Alexandria database"}, "ground_state": {"method": "r²SCAN+rVV10", "program": "our DFT code", "energy_above_hull_meV_per_atom": 29, "magnetic_order": "ferromagnetic"}, "run_times": {"this_property": ["Our DFT code, r²SCAN+rVV10 single point with Bader charges (6 atoms, 800 k-points, spin-polarised): 34 s on 16 vCPUs (AMD EPYC)."]}}